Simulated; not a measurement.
{"formula": "SnNb2O6", "space_group": "C2/c", "property": "elastic stiffness", "method": {"name": "r²SCAN, from the stresses under strains of about 1% with the atoms relaxed, at 0 K", "program": "dft", "known_error": "In our tests of r²SCAN on semiconductors and insulators without moments, the bulk modulus was typically 6% from the measured one (167 crystals), and the shear modulus 4%, mostly too high (57)."}, "notes": ["The constants are the independent ones, in Voigt's notation, with x along a and y in the plane of a and b.", "The first three moduli are a polycrystal's, as Hill's means of Reuss's and Voigt's bounds, and they give the sound speeds and the Debye temperature. The hydrostatic bulk modulus is a single crystal's, in the limit of zero pressure. The minimum conductivity is Cahill's estimate of what vibrations alone would carry in the same solid fully disordered, at high temperature, and isn't the crystal's.", "An elastically stable crystal can still have unstable vibrations.", "The values leave out spin–orbit coupling.", "The remaining notes are on the crystal's structure and ground state.", "The gap in r²SCAN is typically 20 to 30% too narrow, by our tests."], "structure": {"cell": {"a": 17.168, "b": 4.892, "c": 5.586, "beta": 91.39}, "sites": [["Sn", "4e", 0, 0.2273, 0.25], ["Nb", "8f", 0.1699, 0.2407, 0.6749], ["O", "8f", 0.0729, 0.0804, 0.5929], ["O", "8f", 0.1435, 0.4602, 0.9269], ["O", "8f", 0.2191, 0.0609, 0.3508]], "relaxed_in": "r²SCAN", "starting_structure": "a measured one from the Crystallography Open Database"}, "values": {"bulk_modulus_GPa": 112, "shear_modulus_GPa": 58.8, "young_modulus_GPa": 150, "poisson_ratio": 0.28, "elastically_stable": true, "elastic_constants_GPa": {"C11": 199, "C12": 85.1, "C13": 65.2, "C22": 201, "C23": 80.8, "C33": 187, "C44": 73.5, "C55": 56.5, "C66": 57.9, "C15": 29.4, "C25": 0.4, "C35": 29.1, "C46": 8.1}, "density_g_per_cm3": 5.67, "hydrostatic_bulk_modulus_GPa": 107, "bulk_modulus_bounds_GPa": [107, 116], "shear_modulus_bounds_GPa": [56.4, 61.3], "universal_anisotropy_index": 0.52, "bulk_over_shear_modulus": 1.9, "young_moduli_along_x_y_z_GPa": [146, 141, 138], "linear_compressibilities_along_x_y_z_per_TPa": [3.49, 1.94, 3.9], "longitudinal_sound_speed_km_per_s": 5.79, "transverse_sound_speed_km_per_s": 3.22, "mean_sound_speed_km_per_s": 3.59, "debye_temperature_K": 454, "minimum_lattice_thermal_conductivity_W_per_m_K": 1.2}, "ground_state": {"method": "r²SCAN", "program": "dft", "energy_above_hull_meV_per_atom": 0, "magnetic_order": "none"}, "run_times": {"this_property": ["r²SCAN relaxation in a fixed cell for the elastic constants, 9 runs (18 atoms, 100 k-points): from 23 s (8 steps) to 2.3 min (13 steps) on 16 vCPUs, summing to 11 min."]}}